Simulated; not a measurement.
{"formula": "Sr2Zn2GeSi", "space_group": "P-6m2", "property": "electric field gradients and quadrupole couplings", "method": {"name": "r²SCAN", "program": "dft", "known_error": "In our tests on 74 crystals, 83 quadrupole couplings of various elements lay typically 10% from the measured ones, and within 25% four times in five, though small ones can be far off."}, "notes": ["The gradients are for atoms at rest. Vzz is the tensor's principal value of largest size. A coupling is the size of eQVzz/h, for the isotope's tabulated quadrupole moment Q (Stone, IAEA, INDC(NDS)-0833, 2021). A site's number counts its element's sites in the structure's order."], "caution": "Some of these results are doubtful; see the notes after them.", "structure": {"cell": {"a": 4.307, "c": 9.013}, "sites": [["Sr", "2g", 0, 0, 0.249], ["Zn", "1c", "1/3", "2/3", 0], ["Zn", "1f", "2/3", "1/3", 0.5], ["Ge", "1d", "1/3", "2/3", 0.5], ["Si", "1e", "2/3", "1/3", 0]], "relaxed_in": "r²SCAN", "starting_structure": "a calculated one from the Open Quantum Materials Database"}, "values": {"sites": {"Sr": {"Vzz_1e21_V_per_m2": -1.2, "asymmetry": 0.0, "isotope": "87Sr", "quadrupole_coupling_size_MHz": 8.85, "highest_NQR_line_MHz": 1.48}, "Zn1": {"Vzz_1e21_V_per_m2": 11.8, "asymmetry": 0.0, "Vzz_axis": "along c", "isotope": "67Zn", "quadrupole_coupling_size_MHz": 34.8, "highest_NQR_line_MHz": 10.4}, "Zn2": {"Vzz_1e21_V_per_m2": 11.3, "asymmetry": 0.0, "Vzz_axis": "along c", "isotope": "67Zn", "quadrupole_coupling_size_MHz": 33.4, "highest_NQR_line_MHz": 10.0}, "Ge": {"Vzz_1e21_V_per_m2": -1.33, "asymmetry": 0.0, "isotope": "73Ge", "quadrupole_coupling_size_MHz": 6.28, "highest_NQR_line_MHz": 1.05}, "Si": {"Vzz_1e21_V_per_m2": -0.67, "asymmetry": 0.0}}}, "ground_state": {"method": "r²SCAN", "program": "dft", "energy_above_hull_meV_per_atom": 1, "magnetic_order": "none"}, "notes_on_the_results": {"notes": ["At Sr, Ge and Si, a coarser mesh of k-points may change the gradient by up to a quarter, or by 0.04 × 10²¹ V/m² where it is small."]}, "run_times": {"this_property": ["r²SCAN single point with electric field gradients, 2 runs (6 atoms): 21 s (1,575 k-points) and 41 s (3,249 k-points) on 4 vCPUs (AMD EPYC)."]}}